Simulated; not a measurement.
{"material": "Ag(111) on Ti-ended Ti₂SC(0001) (211 MAX structure)", "family": "metal films on conducting carbides and nitrides", "design": {"metal": "Ag(111)", "substrate": "Ti2SC(0001):Ti"}, "interface": "Ag(111) on Ti-ended Ti₂SC(0001) (211 MAX structure)", "metal_structure": "fcc", "model": "A clean film on a clean face, at 0 K. It is strained to a common cell with at least six of its atoms to a layer, and never to a smaller one or a multiple of that, even where the two lattices match, so it usually meets the face at many different sites. The work of adhesion is the work to part them, or twice the metal's surface energy if that is less. The contact angle follows from it by the Young–Dupré equation.", "method": "r²SCAN+rVV10 with PAW at 450 eV, in the DFT code. The learned potential PET-MAD searched for the face's reconstruction and the film's placing, and DFT relaxed the lowest that it found, with the ceramic's lower half held and the film's outer layers rigid. There is no dipole correction. Each material's crystal and surface energy, and an insulator's band edges, were calculated once beforehand, and aren't among this design's timed runs.", "check_against_measurements": {"summary": "The work of adhesion was compared with published wetting, mostly read at second hand (Samsonov 1980, Xiao 1996, Nicholas 1998, Frage 2002, and others). Nearly all is of liquid drops, whose works were divided by 0.78, the median ratio of the liquids' measured tensions to the calculated surface energies. Only six pairs on these crystals were scored, too few for a verdict. Changes between Ag, Cu, Co and Ni on TiN were 0.89 J/m² off, against 1.68 for predicting none. The one change of substrate was 2.7 J/m² off, against a single doubtful angle for Co on ZrN, so the least change is supported only for a change of metal. On TiN and TiC, Ag, Cu, Co and Sn came out 0.5 to 1.2 J/m² too high. Pairs that reacted in the laboratory or were disputed were left out, though some are allowed here, such as Co on TiC. The angle was not scored, and the height is unchecked. Those six are all on the rock salt structure. Two that were found later, Cu on Mo₂C and Ag on Ti₂SnC, were missed by 0.1 and 0.2 J/m². The second was calculated to wet fully, so its value is just twice silver's surface energy. The other structures are unchecked, as are films of Sb, Bi and compounds.", "properties": {"work of adhesion": {"bar": "missed, with an error in a change of 1.30 J/m² where at most 0.45 was allowed, on 4 independent changes where 8 were needed", "least_change_taken_as_resolved": "1.5 J/m²"}}}, "warnings": ["This face's ending names its highest atoms, or an ionic crystal's highest cation, which needn't make up its whole outer plane."], "work_of_adhesion_J_per_m2": 2.48, "work_to_part_J_per_m2": 3.26, "work_to_part_before_sides_relax_J_per_m2": 3.32, "work_to_part_by_PET_MAD_J_per_m2": 2.89, "contact_angle_degrees": 0, "metal_surface_energy_J_per_m2": 1.24, "ceramic_surface_energy_mean_of_both_faces_J_per_m2": 2.76, "first_layer_above_highest_ceramic_atom_angstrom": 2.46, "first_layer_to_nearest_ceramic_atom": {"Ag–S": {"least_angstrom": 6.44, "mean_angstrom": 6.47}, "Ag–Ti": {"least_angstrom": 2.67, "mean_angstrom": 2.78}, "Ag–C": {"least_angstrom": 3.5, "mean_angstrom": 3.7}}, "in_the_top_angstrom_of_a_cell_of_the_bare_face": "1 Ti", "area_angstrom2": 61.9, "film_principal_strains": [-0.0221, -0.0221], "angle_as_laid_between_film_shortest_in_plane_bond_and_face_shortest_repeat_degrees": 19.1, "k_mesh": [4, 4, 1], "crystals": ["Ti₂SC is indexed in P63/mmc, with a = 3.195 Å, c = 11.201 Å, as DFT relaxed it. It started from the Crystallography Open Database's entry 9008971, which PET-MAD relaxed first."], "structure_relaxed_by_PET_MAD": {"cell_angstrom": [[1.598, -8.302, 0.0], [7.989, -2.767, 0.0], [0.0, 0.0, 30.208]], "elements": ["S", "S", "S", "S", "S", "S", "S", "Ti", "Ti", "Ti", "Ti", "Ti", "Ti", "Ti", "C", "C", "C", "C", "C", "C", "C", "Ti", "Ti", "Ti", "Ti", "Ti", "Ti", "Ti", "S", "S", "S", "S", "S", "S", "S", "Ti", "Ti", "Ti", "Ti", "Ti", "Ti", "Ti", "C", "C", "C", "C", "C", "C", "C", "Ti", "Ti", "Ti", "Ti", "Ti", "Ti", "Ti", "Ag", "Ag", "Ag", "Ag", "Ag", "Ag", "Ag", "Ag", "Ag", "Ag", "Ag", "Ag", "Ag", "Ag", "Ag", "Ag", "Ag", "Ag", "Ag", "Ag", "Ag", "Ag", "Ag", "Ag", "Ag", "Ag", "Ag", "Ag", "Ag", "Ag", "Ag", "Ag", "Ag", "Ag", "Ag", "Ag"], "positions_angstrom": [[6.39, -7.38, 5.5], [3.195, -7.38, 5.5], [4.793, -4.612, 5.5], [1.597, -4.612, 5.5], [3.195, -1.845, 5.5], [7.988, -4.612, 5.5], [7.988, -10.147, 5.5], [4.792, -6.457, 7.004], [1.597, -6.457, 7.004], [3.194, -3.69, 7.004], [7.988, -6.457, 7.004], [1.597, -0.922, 7.004], [6.39, -3.69, 7.004], [6.39, -9.224, 7.004], [7.988, -8.302, 8.258], [4.793, -8.302, 8.258], [6.391, -5.534, 8.258], [3.195, -5.534, 8.258], [4.793, -2.767, 8.258], [1.597, -2.767, 8.258], [9.586, -11.069, 8.258], [6.391, -7.38, 9.351], [3.196, -7.38, 9.351], [4.793, -4.612, 9.351], [1.598, -4.612, 9.351], [3.196, -1.845, 9.351], [7.989, -4.612, 9.351], [7.989, -10.147, 9.351], [4.791, -6.461, 11.055], [1.595, -6.457, 11.055], [3.196, -3.692, 11.055], [7.989, -6.456, 11.057], [1.593, -0.924, 11.057], [6.391, -3.694, 11.057], [6.39, -9.226, 11.052], [6.391, -7.379, 12.751], [3.182, -7.379, 12.751], [4.794, -4.623, 12.752], [1.601, -4.606, 12.75], [3.192, -1.845, 12.75], [7.987, -4.612, 12.768], [7.985, -10.15, 12.752], [7.985, -8.306, 13.882], [4.794, -8.3, 13.878], [6.4, -5.554, 13.915], [3.193, -5.538, 13.895], [4.785, -2.769, 13.882], [1.606, -2.748, 13.912], [-0.024, -0.002, 13.917], [4.786, -6.471, 14.964], [1.588, -6.445, 14.965], [3.2, -3.695, 14.964], [8.033, -6.489, 14.967], [1.606, -0.87, 14.967], [6.338, -3.712, 14.967], [6.385, -9.227, 14.956], [8.562, -11.647, 17.581], [5.809, -10.765, 17.388], [11.131, -12.75, 17.562], [7.939, -8.951, 17.389], [5.286, -8.028, 17.387], [10.707, -9.91, 17.407], [8.893, -14.432, 17.561], [6.322, -13.438, 17.404], [11.584, -15.464, 17.393], [9.531, -12.944, 19.978], [6.868, -12.012, 19.91], [12.208, -13.885, 19.928], [9.011, -10.151, 19.938], [6.337, -9.251, 19.878], [11.667, -11.103, 19.906], [10.058, -15.711, 19.902], [7.375, -14.788, 19.931], [12.727, -16.631, 19.877], [10.595, -14.175, 22.355], [7.933, -13.253, 22.355], [5.27, -12.33, 22.355], [10.063, -11.408, 22.355], [7.4, -10.485, 22.355], [4.737, -9.563, 22.355], [9.53, -8.64, 22.355], [6.867, -7.718, 22.355], [4.204, -6.796, 22.355], [8.465, -11.715, 24.708], [5.802, -10.793, 24.708], [11.128, -12.638, 24.708], [7.932, -8.948, 24.708], [5.27, -8.026, 24.708], [10.595, -9.87, 24.708], [8.998, -14.483, 24.708], [6.335, -13.56, 24.708], [11.661, -15.405, 24.708]]}, "structure_relaxed_by_DFT": {"cell_angstrom": [[1.598, -8.302, 0.0], [7.989, -2.767, 0.0], [0.0, 0.0, 30.208]], "elements": ["S", "S", "S", "S", "S", "S", "S", "Ti", "Ti", "Ti", "Ti", "Ti", "Ti", "Ti", "C", "C", "C", "C", "C", "C", "C", "Ti", "Ti", "Ti", "Ti", "Ti", "Ti", "Ti", "S", "S", "S", "S", "S", "S", "S", "Ti", "Ti", "Ti", "Ti", "Ti", "Ti", "Ti", "C", "C", "C", "C", "C", "C", "C", "Ti", "Ti", "Ti", "Ti", "Ti", "Ti", "Ti", "Ag", "Ag", "Ag", "Ag", "Ag", "Ag", "Ag", "Ag", "Ag", "Ag", "Ag", "Ag", "Ag", "Ag", "Ag", "Ag", "Ag", "Ag", "Ag", "Ag", "Ag", "Ag", "Ag", "Ag", "Ag", "Ag", "Ag", "Ag", "Ag", "Ag", "Ag", "Ag", "Ag", "Ag", "Ag", "Ag"], "positions_angstrom": [[6.39, -7.38, 5.5], [3.195, -7.38, 5.5], [4.793, -4.612, 5.5], [1.597, -4.612, 5.5], [3.195, -1.845, 5.5], [7.988, -4.612, 5.5], [7.988, -10.147, 5.5], [4.792, -6.457, 7.004], [1.597, -6.457, 7.004], [3.194, -3.69, 7.004], [7.988, -6.457, 7.004], [1.597, -0.922, 7.004], [6.39, -3.69, 7.004], [6.39, -9.224, 7.004], [7.988, -8.302, 8.258], [4.793, -8.302, 8.258], [6.391, -5.534, 8.258], [3.195, -5.534, 8.258], [4.793, -2.767, 8.258], [1.597, -2.767, 8.258], [9.586, -11.069, 8.258], [6.391, -7.38, 9.351], [3.196, -7.38, 9.351], [4.793, -4.612, 9.351], [1.598, -4.612, 9.351], [3.196, -1.845, 9.351], [7.989, -4.612, 9.351], [7.989, -10.147, 9.351], [4.791, -6.459, 11.052], [1.596, -6.456, 11.052], [3.196, -3.691, 11.052], [7.989, -6.455, 11.054], [1.594, -0.924, 11.054], [6.392, -3.693, 11.054], [6.39, -9.225, 11.049], [6.391, -7.378, 12.742], [3.186, -7.379, 12.735], [4.793, -4.62, 12.736], [1.6, -4.608, 12.734], [3.192, -1.846, 12.741], [7.986, -4.612, 12.755], [7.987, -10.15, 12.742], [7.988, -8.305, 13.873], [4.793, -8.301, 13.872], [6.397, -5.548, 13.898], [3.193, -5.537, 13.873], [4.788, -2.77, 13.874], [1.604, -2.755, 13.894], [-0.017, -0.001, 13.898], [4.781, -6.466, 14.934], [1.595, -6.444, 14.935], [3.201, -3.7, 14.935], [8.028, -6.483, 14.936], [1.603, -0.879, 14.935], [6.348, -3.711, 14.937], [6.388, -9.229, 14.926], [8.568, -11.655, 17.51], [5.818, -10.777, 17.338], [11.133, -12.763, 17.487], [7.94, -8.952, 17.338], [5.278, -8.041, 17.328], [10.708, -9.913, 17.353], [8.892, -14.444, 17.49], [6.324, -13.448, 17.353], [11.59, -15.474, 17.338], [9.531, -12.943, 19.894], [6.868, -12.012, 19.835], [12.208, -13.889, 19.844], [9.01, -10.149, 19.852], [6.335, -9.251, 19.808], [11.666, -11.105, 19.828], [10.056, -15.71, 19.829], [7.371, -14.788, 19.846], [12.724, -16.633, 19.793], [10.596, -14.17, 22.23], [7.933, -13.248, 22.23], [5.27, -12.325, 22.23], [10.063, -11.403, 22.23], [7.4, -10.48, 22.23], [4.738, -9.558, 22.23], [9.531, -8.635, 22.23], [6.868, -7.713, 22.23], [4.205, -6.79, 22.23], [8.466, -11.71, 24.583], [5.803, -10.788, 24.583], [11.128, -12.633, 24.583], [7.933, -8.943, 24.583], [5.27, -8.02, 24.583], [10.596, -9.865, 24.583], [8.998, -14.478, 24.583], [6.335, -13.555, 24.583], [11.661, -15.4, 24.583]]}, "work_of_adhesion_is_capped": "The calculated work to part is larger than the metal's own work of cohesion, so the work of adhesion is the latter. The work to part is the interface's, and a margin of under about 0.1 J/m² doesn't settle which would break first.", "run_times": ["search of a film's placings with PET-MAD (92 atoms): 33 s on 16 vCPUs (Intel Xeon).", "r²SCAN+rVV10 relaxation of a slab, 5 runs (36 to 92 atoms): 25 to 161 s each on 16 vCPUs (AMD EPYC, Intel Xeon)."]}